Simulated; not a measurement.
{"formula": "Na3ScMo2O6", "space_group": "C2/m", "property": "effective masses", "method": {"name": "r²SCAN+U without spin–orbit coupling or phonons, as the bare bands' conductivity masses, averaged over each edge's carriers at 300 K", "program": "The DFT code and BoltzTraP2 26.3.1"}, "notes": ["A carrier's mass is the harmonic mean over directions.", "The distance to the next band is the least at one k-point, among the states within 0.1 eV of the edge.", "The moments are held in their order, which a real crystal may have lost at 300 K. Another order, even of nearly the same energy, can halve or double a heavy mass.", "These masses can depend strongly on the U, and with the same U two codes differed by a quarter in one of our tests. Real carriers in such a crystal may hop as small polarons, which are left out.", "Coordinates of k are in the reciprocal axes of the conventional cell.", "The remaining notes are on the crystal's structure and ground state.", "The gap in r²SCAN+U may be too narrow, but a U on Mo or W can also open a gap in a crystal that is really a metal.", "r²SCAN+U can choose the wrong magnetic order, or give one to a crystal that really has none."], "caution": "Some of these results are doubtful; see the notes after them.", "values": {"electron_mass_mₑ": 7.6, "electron_masses_by_direction_mₑ": {"at 16° from c": 6.3, "at 16° from the normal to the bc plane": 8.2, "along b": 8.6}, "electron_density_of_states_mass_mₑ": 12, "effective_density_of_conduction_states_at_300_K_per_cm3": 1e+21, "conduction_bottom_at": "zone-boundary point k = (0, 1, 0.5)", "distance_to_the_next_conduction_band_of_its_spin_eV": 0.01, "hole_mass_mₑ": 3.5, "hole_masses_by_direction_mₑ": {"at 11° from a": 2.6, "along b": 3.6, "at 11° from the normal to the ab plane": 5.0}, "hole_density_of_states_mass_mₑ": 4.7, "effective_density_of_valence_states_at_300_K_per_cm3": 2.5e+20, "valence_top_at": "zone-boundary point k = (0, 1, 0)", "distance_to_the_next_valence_band_of_its_spin_eV": 0.08}, "structure": {"cell": {"a": 5.464, "b": 9.464, "c": 5.705, "beta": 108.61}, "sites": [["Na", "2a", 0, 0, 0], ["Na", "4g", 0, 0.3319, 0], ["Sc", "2d", 0, 0.5, 0.5], ["Mo", "4h", 0, 0.1666, 0.5], ["O", "4i", 0.242, 0, 0.7109], ["O", "8j", 0.2345, 0.3358, 0.7111]], "relaxed_in": "r²SCAN+U (U = 2.7 eV on Mo)", "starting_structure": "a calculated one from the Alexandria database"}, "ground_state": {"method": "r²SCAN+U", "program": "dft", "energy_above_hull_meV_per_atom": 0, "magnetic_order": "antiferromagnetic"}, "notes_on_the_results": {"notes": ["The remaining notes are on the crystal's structure and ground state.", "A U works against bonds between atoms of Mo or W, and favours moments in their place. In this crystal, atoms of Mo or W have moments, and their polyhedra share edges or faces. Not all such neighbours really bond. But if these do, their moments, their couplings and the gap may be false, and a form with shorter bonds may be more stable. An oxide may also seem much more stable than it is: of 36 with such moments, the U lowered the energy above the hull in 28, and by over 100 meV per atom in 11."], "on_the_method": {"known_error": "We have no test on magnets or on bands as narrow as its electrons' and holes', whose masses depend strongly on the functional and the U, and whose real carriers often hop as small polarons."}}, "run_times": {"this_property": ["r²SCAN+U single point with band energies, 5 runs (12 atoms, 256 k-points, spin-polarised): from 19 s (bands at 69 k-points) to 1.9 min (bands at 320 k-points) on 16 vCPUs, summing to 3.7 min.", "BoltzTraP2, band interpolation and Boltzmann transport (12 atoms, 14 bands, 454 irreducible k-points): 20 s on 4 vCPUs (Intel Xeon).", "Together these used 61 vCPU-minutes."]}}